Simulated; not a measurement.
{"formula": "SrAlF5", "space_group": "P2_1/c", "property": "point defect", "of": {"defect": "Ni on Al's site", "site": ["Al", "4e", 0.3052, 0.6962, 0.3133]}, "method": {"name": "r²SCAN supercell at one k-point, searched from several starting structures in PBEsol, corrected for its size, and set against HSE06's band edges", "program": "VASP 6.6.1, with our DFT code for the band edges and the permittivity, and pydefect 0.10.1 for the correction", "known_error": "Twenty-nine levels of Ti to Cu, nearly all in tetrahedral semiconductors, were 0.2 eV from measured ones on average, but both in gaps of over 3.5 eV were 0.8 too high; formation energies were 0.5 eV off for Schottky and Frenkel pairs, nearly all in halides, and a like calculation of neutral oxygen vacancies was 0.8 eV off."}, "notes": ["Only the nearest neighbours are listed, so longer bonds may be left out.", "The remaining notes are on the crystal's structure and ground state.", "The gap of a halide in r²SCAN is typically 25 to 35% too narrow, by our tests."], "caution": "Some of these results are doubtful; see the notes after them.", "values": {"stable_charges": null, "transition_levels": null}, "structure": {"cell": {"a": 8.93, "b": 7.446, "c": 13.425, "beta": 127.51}, "sites": [["Sr", "4e", 0.1752, 0.2183, 0.3595], ["Sr", "4e", 0.2642, 0.7202, 0.5395], ["Al", "4e", 0.2961, 0.206, 0.6641], ["Al", "4e", 0.3052, 0.6962, 0.3133], ["F", "4e", 0.0747, 0.2142, 0.6367], ["F", "4e", 0.1179, 0.7303, 0.1507], ["F", "4e", 0.1517, 0.5616, 0.3314], ["F", "4e", 0.2226, 0.611, 0.8489], ["F", "4e", 0.2295, 0.0511, 0.5428], ["F", "4e", 0.2392, 0.1111, 0.0604], ["F", "4e", 0.3704, 0.0122, 0.7757], ["F", "4e", 0.3978, 0.1628, 0.3023], ["F", "4e", 0.458, 0.6901, 0.7865], ["F", "4e", 0.4906, 0.6811, 0.4766]], "relaxed_in": "r²SCAN", "starting_structure": "a measured one from the Crystallography Open Database"}, "ground_state": {"method": "r²SCAN", "program": "our DFT code", "energy_above_hull_meV_per_atom": 0, "magnetic_order": "none"}, "notes_on_the_results": {"notes": ["Charges from +1 to −3 were calculated, in a supercell of 112 atoms whose images lie 11.6 Å apart. There, at one mean-value k-point, away from Γ, VASP relaxed 27 defect structures with PBEsol, and then, with r²SCAN, the best at each charge that the defect held. A relaxation stops, often at its first step in the second functional, once it is predicted to gain under 4 meV more in the first or 8 meV in the second, and that gain is counted. One that runs out of steps may have up to 50 meV left. The size correction (after Kumagai and Oba) uses a static permittivity of 6.6 to 7.2 by axis. Of two sites it is on the one that is lowest at a charge of −1, by 0.13 eV in PBEsol. Its other charges were started only there, and on another site its levels may differ.", "The band edges are HSE06's, by our DFT code, 9.8 eV apart. Aligned by the mean electrostatic potential, HSE06's valence-band top lies 1.12 eV below r²SCAN's, and its conduction-band bottom 0.26 eV above r²SCAN's, whose gap is 8.44 eV with the supercell's settings. Unless it is said below, a deep level stays put while those edges move, so its depth changes by that edge's shift.", "The defect's levels aren't settled, since at a charge of 0, −2 and −3 a run didn't finish or didn't settle.", "The study goes on without counting those runs of the defect, so none of the numbers below is settled. As the Fermi level rises through the gap, the defect's charge goes from +1 to 0, then −1, then −2. (+1/0) lies 2.11 eV above the valence-band top and 7.70 eV below the conduction-band bottom. (0/−1) lies 3.74 eV above the valence-band top and 6.07 eV below the conduction-band bottom. (−1/−2) lies 9.15 eV above the valence-band top and 0.67 eV below the conduction-band bottom.", "At a charge of −1, with two unpaired electrons and 88% of the atoms' spin on one Ni, it has 6 F at 1.95 to 2.02 Å, where Al had 6 F at 1.77 to 1.83 Å. At a charge of −2, with one unpaired electron and 92% of the atoms' spin on one Ni, it has 5 F at 2.00 to 2.21 Å, where Al had 6 F at 1.77 to 1.83 Å (of which 1 F is now 2.71 Å away), and one F atom has moved 1.0 Å away from the defect's site. At a charge of 0, with one unpaired electron and 79% of the atoms' spin on one Ni, it has 6 F at 1.78 to 1.96 Å, where Al had 6 F at 1.77 to 1.83 Å. At a charge of +1, it has 6 F at 1.78 Å, where Al had 6 F at 1.77 to 1.83 Å.", "Formation energy, not settled: −0.91 eV with the Fermi level in mid-gap (−1.86 eV at the valence-band top and −6.49 eV at the conduction-band bottom), under the conditions of growth that favour the defect most, with chemical potentials, counted from the elements at 0 K, of −4.63 eV for Ni and −12.21 eV for Al, in equilibrium with solid SrNiF₅ (structure by analogy). Where the energy is below zero, the defect would form until it had moved the Fermi level.", "At a charge of 0 the defect can capture an electron from the conduction-band bottom, which frees 6.07 eV. Its luminescence isn't settled, since its levels aren't, so these numbers are only for information. The atoms then move, by 2.6 amu^½ Å in mass-weighted distance, and give 1.93 eV to phonons, so the emission peaks at 4.15 eV. Of that relaxation, 0.57 eV is the correction for the cell's size, mostly for the ions' polarisation beyond it. The motion and its forces are only those within the cell. By the forces that set off that motion, the phonons' mean energy is 68 meV, and so the Huang–Rhys factor is 28. That makes the band 0.85 eV wide at half its height in the cold, and 0.92 eV at 300 K. The two states' parabolas cross 2.2 eV up, which is the classical barrier to capture without light. Any error in HSE06's gap passes into these energies.", "At a charge of 0, −2 and −3 at least one starting structure didn't settle, or rearranged the whole cell, and is left out. Where Ni has a partly filled d or f shell, its levels are less sure, since r²SCAN misplaces such a shell."]}, "run_times": {"this_property": ["Our DFT code, r²SCAN single point (56 atoms, 18 k-points): 13 s on 16 vCPUs (Intel Xeon).", "Our DFT code, HSE06 single point with band energies (56 atoms, 8 k-points, bands at 2 k-points): 1.7 min on 32 vCPUs (AMD EPYC).", "Our DFT code, r²SCAN single point with band energies (56 atoms, 36 k-points, bands at 4 k-points): 33 s on 16 vCPUs (Intel Xeon).", "Our DFT code, r²SCAN DFPT Γ-point phonons, permittivity and Born charges with their ground state (56 atoms, 18 k-points, further k-points of its own for the field's response): 5.7 min on 16 vCPUs (Intel Xeon).", "pydefect, finite-size charge corrections, 25 runs: 1 to 3 s each on 4 vCPUs, summing to 53 s.", "Its runs, timed or not, include those on the perfect crystal, and any on an element, but not those behind its hull of competing phases."]}}